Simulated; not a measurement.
{"formula": "Mg4Rh3Pd", "space_group": "I4/mmm", "property": "relaxed structure and formation energy", "method": {"name": "r²SCAN", "program": "dft", "known_error": "On alloys and other crystals with few anions or none in our tests, it missed measured formation enthalpies by 0.05 eV per atom and volumes by 1.5% on average. Its competing phases and elements may have used any of our builds. Put on one zero, their energies agreed within 0.13 meV per atom in nine of ten, but about one magnetic run in fifty ended in another state."}, "notes": ["A learned potential took the relaxation's first steps, and DFT finished it. No distortion of lower symmetry was looked for, except any that an order of spins or orbitals brings, so the crystal may be unstable against one.", "The hull is built from a list of measured and predicted phases of these elements, in the same method. Most of those were relaxed by a learned potential and then loosely by DFT, which in a few left the potential's cell as it was.", "In our tests the cohesive energies of 22 transition metals missed by 0.4 eV per atom on average, and a compound carries its elements' errors in proportion.", "The states at the Fermi level are averaged over about 0.1 eV.", "A label such as Rh1 counts that element's sites, in the structure's order.", "The formation energy is relative to hcp Mg, fcc Rh and fcc Pd (ferromagnetic in r²SCAN, unlike the real metal; the moments lower that metal by about 10 meV per Pd atom).", "Our list of phases has no other structure of this formula, so none was compared."], "values": {"formation_energy_eV_per_atom": -0.551, "energy_above_hull_meV_per_atom": 0, "cohesive_energy_eV_per_atom": 3.96, "band_gap_eV": 0.0, "states_at_fermi_level_per_eV_per_atom": 0.43, "unenhanced_sommerfeld_coefficient_mJ_per_K2_per_mol_of_atoms": 1.02, "density_g_per_cm3": 7.13, "volume_Å3_per_atom": 14.92, "magnetic_order": "none", "dimensions_of_bonding": 3, "is_polar": false, "nearest_neighbours_Å": {"Mg–Rh": 2.67, "Mg–Pd": 2.7}, "neighbours": {"Mg": "6 Rh (2 at 2.67, 2 at 2.68 and 2 at 2.70 Å), 2 Pd at 2.70 Å and 6 Mg (1 at 3.05, 4 at 3.10 and 1 at 3.14 Å)", "Rh1": "8 Mg at 2.70 Å, 2 Rh at 3.09 Å and 4 Pd at 3.10 Å", "Rh2": "8 Mg (4 at 2.67 and 4 at 2.68 Å), 5 Rh (1 at 3.09 and 4 at 3.10 Å) and 1 Pd at 3.11 Å", "Pd": "8 Mg at 2.70 Å and 6 Rh (4 at 3.10 and 2 at 3.11 Å)"}, "lowest_mixture_of_other_formulas": [{"formula": "Mg3Rh2Pd", "space_group": "Cmmm", "share_of_atoms": 0.5, "formation_energy_eV_per_atom": -0.58, "structure_is_from": "Alexandria"}, {"formula": "Mg6Rh5Pd", "space_group": "Cmmm", "share_of_atoms": 0.5, "formation_energy_eV_per_atom": -0.521, "structure_is_from": "Alexandria"}], "energy_above_that_mixture_meV_per_atom": 0}, "structure": {"cell": {"a": 4.389, "c": 12.394}, "sites": [["Mg", "8g", 0, 0.5, 0.1268], ["Rh", "2a", 0, 0, 0], ["Rh", "4e", 0, 0, 0.2494], ["Pd", "2b", 0, 0, 0.5]], "relaxed_in": "r²SCAN", "before_relaxation": {"source": "a calculated one from the Alexandria database", "space_group": "I4/mmm", "cell": {"a": 4.426, "c": 12.537}, "sites": [["Mg", "8g", 0, 0.5, 0.1268], ["Rh", "2a", 0, 0, 0], ["Rh", "4e", 0, 0, 0.2494], ["Pd", "2b", 0, 0, 0.5]]}}, "notes_on_the_results": {"notes": ["The relaxed crystal is itself among the listed phases, one from Alexandria.", "No lower state came from starting with parallel spins."]}, "run_times": {"relaxation_and_ground_state": ["The learned potential PET-MAD, first guess at the structure, which DFT may not use (8 atoms): 15 s on 4 vCPUs (AMD EPYC).", "r²SCAN single point, 5 runs (8 atoms): from 7 s (72 k-points, spin-polarised) to 13 s (800 k-points) on 4 vCPUs (AMD EPYC), summing to 48 s.", "r²SCAN relaxation (8 atoms, 288 k-points, 5 steps): 11 s on 4 vCPUs (AMD EPYC).", "r²SCAN relaxation (8 atoms, 800 k-points, 5 steps): 11 s on 16 vCPUs (Intel Xeon).", "r²SCAN single point with band energies (8 atoms, 400 k-points, bands at 172 k-points): 27 s on 4 vCPUs (AMD EPYC).", "Together these used 9.7 vCPU-minutes."]}}